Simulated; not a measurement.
{"formula": "C12H16MoO7P", "space_group": "P-1", "property": "orbital make-up of the electronic states", "method": {"name": "r²SCAN+rVV10, with Löwdin's projections of the states", "program": "our DFT code", "known_error": "In our tests on 61 crystals, our DFT code and VASP agreed within 0.05 eV on a centre and 1 point on a share nine times in ten, but another choice of orbitals often changes a share by 10 to 60% of itself, and typically moves a centre by 0.1 eV, or by 0.3 for an early metal's d and 0.7 for a metal's p."}, "notes": ["Our DFT code projects the states on free atoms' orbitals, made orthogonal by Löwdin's method, and our own script averages over energy, so counts and shares are approximate.", "A shell's centre is the mean energy of the middle 80% of its filled states, over all its element's atoms, and its marks are the means around their 10% and 90% points. Its count includes its share of the bonds, so a formally empty shell has one too.", "What a shell has below the lowest energy that is counted, as in the 2s bands of N, O and F, is left out, so its count can be short.", "Energies are from the valence-band top, and states are counted down to −12 eV. A shell may have gaps between its marks, so its centre is a mean and needn't be a level. Weight in a distant band can pull a mark far out, and the centre too.", "The shares of the highest filled and the lowest empty state are means over any states that are degenerate with them. Those within 0.3 eV can differ, since a flatter band nearby can outweigh that state.", "The rest of the states lies in shells that aren't named, such as most elements' outer s, or in no orbital, as between the atoms. Most metals' empty p shells aren't projected on, so their neighbours' counts and shares take in part of that weight.", "The remaining notes are on the crystal's structure and ground state.", "In a crystal of molecules, the gap in r²SCAN+rVV10 was typically 35 to 45% narrower than by G₀W₀ in our tests."], "values": {"filled_shells": {"Mo 4d": {"electrons_per_atom": 5.2, "centre_eV": -2.0, "lower_mark_eV": -6.6, "upper_mark_eV": -0.1}, "H 1s": {"electrons_per_atom": 0.6, "centre_eV": -6.19, "lower_mark_eV": -9.7, "upper_mark_eV": -3.2}, "C 2p": {"electrons_per_atom": 2.7, "centre_eV": -5.92, "lower_mark_eV": -9.3, "upper_mark_eV": -2.5}, "P 3p": {"electrons_per_atom": 1.6, "centre_eV": -6.0, "lower_mark_eV": -8.7, "upper_mark_eV": -2.5}, "O 2p": {"electrons_per_atom": 4.4, "centre_eV": -5.26, "lower_mark_eV": -8.7, "upper_mark_eV": -2.2}}, "shares_within_0.3_eV_of_the_valence_band_top_percent": {"Mo 4d": 62, "C 2p": 17, "O 2p": 14, "P 3p": 2, "H 1s": 1, "the rest": 4}, "shares_within_0.3_eV_of_the_conduction_band_bottom_percent": {"C 2p": 39, "Mo 4d": 38, "O 2p": 10, "P 3p": 3, "H 1s": 1, "the rest": 9}, "shares_of_the_highest_filled_state_percent": {"Mo 4d": 67, "C 2p": 15, "O 2p": 12, "P 3p": 2, "the rest": 4}, "shares_of_the_lowest_empty_state_percent": {"C 2p": 40, "Mo 4d": 37, "O 2p": 10, "P 3p": 3, "H 1s": 1, "the rest": 9}}, "structure": {"cell": {"a": 7.873, "b": 10.011, "c": 10.513, "alpha": 105.04, "beta": 111.79, "gamma": 102.48}, "sites": [["Mo", "2i", 0.1728, 0.1209, 0.0028], ["H", "2i", -0.014, 0.4062, 0.8352], ["H", "2i", 0.0328, 0.8467, 0.5201], ["H", "2i", 0.0416, 0.4318, 0.419], ["H", "2i", 0.0859, 0.7124, 0.4057], ["H", "2i", 0.2019, 0.4386, 0.596], ["H", "2i", 0.1985, 0.475, 0.0088], ["H", "2i", 0.1882, 0.5581, 0.8763], ["H", "2i", 0.2627, 0.8914, 0.5195], ["H", "2i", 0.2645, 0.5846, 0.535], ["H", "2i", 0.2669, 0.1614, 0.5456], ["H", "2i", 0.3249, 0.118, 0.3221], ["H", "2i", 0.4118, 0.7991, 0.9607], ["H", "2i", 0.4389, 0.3242, 0.7023], ["H", "2i", 0.471, 0.4283, 0.1234], ["H", "2i", 0.5017, 0.0113, 0.1654], ["H", "2i", 0.5054, 0.1671, 0.6581], ["C", "2i", 0.0645, 0.8304, 0.0569], ["C", "2i", 0.0986, 0.933, 0.8476], ["C", "2i", 0.1075, 0.8291, 0.4518], ["C", "2i", 0.1445, 0.4549, 0.8912], ["C", "2i", 0.193, 0.4664, 0.5009], ["C", "2i", 0.2984, 0.4091, 0.3202], ["C", "2i", 0.3685, 0.3052, 0.2457], ["C", "2i", 0.3795, 0.1691, 0.2596], ["C", "2i", 0.3851, 0.2043, 0.6576], ["C", "2i", 0.4497, 0.3306, 0.1498], ["C", "2i", 0.4699, 0.112, 0.1751], ["C", "2i", 0.4856, 0.7884, 0.8922], ["P", "2i", 0.1686, 0.1896, 0.8054], ["O", "2i", 0.0429, 0.885, 0.3356], ["O", "2i", 0.0762, 0.8243, 0.7584], ["O", "2i", 0.1959, 0.7885, 0.0881], ["O", "2i", 0.2311, 0.3613, 0.8266], ["O", "2i", 0.2576, 0.5079, 0.2835], ["O", "2i", 0.2897, 0.3847, 0.4377], ["O", "2i", 0.3209, 0.147, 0.7511]], "relaxed_in": "r²SCAN+rVV10", "starting_structure": "a measured one from the Crystallography Open Database"}, "ground_state": {"method": "r²SCAN+rVV10", "program": "our DFT code", "energy_above_hull_meV_per_atom": 272, "magnetic_order": "none"}, "notes_on_the_results": {"notes": ["The remaining notes are on the crystal's structure and ground state.", "Its volume ends 6% smaller than in the measured structure from which it began. The calculation leaves out thermal and zero-point expansion."]}, "run_times": {"this_property": ["Our DFT code, r²SCAN+rVV10 single point with density of states (74 atoms, 36 k-points, 288-point k-mesh for the density of states): 2.8 min on 16 vCPUs (AMD EPYC)."]}}